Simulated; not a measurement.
{"formula": "Ca(HSeO3)2·H2O", "space_group": "P-1", "property": "spin–orbit splittings at the band edges", "method": {"name": "r²SCAN with spin–orbit coupling", "program": "dft", "known_error": "In our tests on 11 semiconductors with no atom heavier than tellurium, r²SCAN's split-off energies were typically 5% under the measured ones (in Carrier and Wei, arXiv:cond-mat/0403409), while its gaps are usually too narrow, and its spin splittings have had only one test against measurement (Sakano et al., arXiv:1205.3005)."}, "notes": ["The bands, and so the gap, were made self-consistent with spin–orbit coupling, with no atom moved.", "The crystal has an inversion, which with time reversal keeps every level twofold, so no band's spins are split.", "Coordinates of k are in the reciprocal axes of the conventional cell.", "The remaining notes are on the crystal's structure and ground state.", "The gap in r²SCAN is typically 20 to 30% too narrow, by our tests."], "structure": {"cell": {"a": 6.736, "b": 6.946, "c": 7.387, "alpha": 71.78, "beta": 89.44, "gamma": 88.43}, "sites": [["Ca", "2i", 0.1213, 0.2724, 0.4255], ["H", "2i", 0.0139, 0.0438, 0.1546], ["H", "2i", 0.2937, 0.7116, 0.0133], ["H", "2i", 0.3266, 0.9308, 0.8831], ["H", "2i", 0.4658, 0.7404, 0.763], ["Se", "2i", 0.1364, 0.3204, 0.9001], ["Se", "2i", 0.3438, 0.7529, 0.4617], ["O", "2i", 0.0938, 0.579, 0.1493], ["O", "2i", 0.1076, 0.1573, 0.1414], ["O", "2i", 0.1442, 0.1429, 0.7859], ["O", "2i", 0.1904, 0.9155, 0.5214], ["O", "2i", 0.2079, 0.5442, 0.543], ["O", "2i", 0.3953, 0.7989, 0.9346], ["O", "2i", 0.4731, 0.2894, 0.3549]], "relaxed_in": "r²SCAN", "starting_structure": "a calculated one from the Materials Project"}, "values": {"r²SCAN_gap_without_the_coupling_eV": 4.8, "r²SCAN_gap_with_the_coupling_eV": 4.8, "valence_top_at": "zone-boundary point k = (0, 0.5, 0.5)", "conduction_bottom_at": "near k = (0.42, 0.08, 0.42)", "valence_spin_splitting_meV": 0, "valence_spin_splitting_coefficient_α_eV_Å": 0, "conduction_spin_splitting_meV": 0, "conduction_spin_splitting_coefficient_α_eV_Å": 0}, "ground_state": {"method": "r²SCAN", "program": "dft", "energy_above_hull_meV_per_atom": 0, "magnetic_order": "none"}, "notes_on_the_results": {"notes": ["Without the coupling, neither edge is a threefold level that lies clear of the other bands, so no split-off energy is given."]}, "run_times": {"this_property": ["r²SCAN+SOC single point with band energies (28 atoms, 36 k-points, with a search for the band edges over many further k-points): 25 s on 16 vCPUs (AMD EPYC)."]}}